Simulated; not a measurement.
{"formula": "InCrF6", "space_group": "C2/m", "property": "electric field gradients and quadrupole couplings", "method": {"name": "r²SCAN+U+rVV10 (U = 1 eV on Cr)", "program": "dft", "known_error": "In our tests on 74 crystals, none a known magnet or with a U, 83 quadrupole couplings lay typically 10% from the measured ones, but small ones can be far off, and in four salts with nearly degenerate d orbitals Fe's Mössbauer splittings were mostly 1.6 to 3 times too large."}, "notes": ["The gradients are for atoms at rest. Vzz is the tensor's principal value of largest size. A coupling is the size of eQVzz/h, for the isotope's tabulated quadrupole moment Q (Stone, IAEA, INDC(NDS)-0833, 2021). A site's number counts its element's sites in the structure's order.", "Spin–orbit coupling is left out, which can move the gradients at and beside In. In our tests it moved some heavy elements' by next to nothing, and Bi's in Bi₂Se₃ by over half.", "The gradients are those of the magnetic state, whose order, uneven filling of the orbitals or slight distortion can give a site a gradient or an asymmetry that the structure's symmetry forbids. Where it makes a site's atoms differ, the largest is given. An NQR line leaves out the hyperfine field of that order, which would split it.", "The remaining notes are on the crystal's structure and ground state.", "In our tests on five chlorides and bromides, the gap in r²SCAN with a U was up to 1.5 eV too narrow. We have tested no fluoride, whose gap may be several eV too narrow.", "r²SCAN+U+rVV10 can choose the wrong magnetic order, or give one to a crystal that really has none."], "caution": "Some of these results are doubtful; see the notes after them.", "values": {"sites": {"In": {"Vzz_1e21_V_per_m2": 9.35, "asymmetry": 0.7, "Vzz_axis": "along b", "isotope": "115In", "quadrupole_coupling_size_MHz": 175, "highest_NQR_line_MHz": 27.9}, "Cr": {"Vzz_1e21_V_per_m2": 1.26, "asymmetry": 0.18, "isotope": "53Cr", "quadrupole_coupling_size_MHz": 4.58, "highest_NQR_line_MHz": 2.3}, "F1": {"Vzz_1e21_V_per_m2": 15.0, "asymmetry": 0.06}, "F2": {"Vzz_1e21_V_per_m2": -8.5, "asymmetry": 0.95}}}, "structure": {"cell": {"a": 5.073, "b": 8.087, "c": 5.015, "beta": 102.94}, "sites": [["In", "2a", 0, 0, 0], ["Cr", "2d", 0, 0.5, 0.5], ["F", "4i", 0.2416, 0, 0.7208], ["F", "8j", 0.2192, 0.345, 0.7449]], "relaxed_in": "r²SCAN+U+rVV10 (U = 1 eV on Cr)", "starting_structure": "a calculated one from the Alexandria database"}, "ground_state": {"method": "r²SCAN+U+rVV10", "program": "dft", "energy_above_hull_meV_per_atom": 66, "magnetic_order": "ferromagnetic", "kind_of_order_is_decided_in_this_method": false}, "notes_on_the_results": {"notes": ["By Löwdin's projections, In's p orbital along the axis of Vzz holds 0.29 electrons, and the two across it 0.34 each on average. These counts move charge from anions to cations, so they compare only between sites with like neighbours, and to about 0.03 electron. In our tests an imbalance of under 0.2 electron followed the gradient poorly.", "Where the asymmetry is near 1, Vzz's sign and axis say little.", "The remaining notes are on the crystal's structure and ground state.", "Another structure of this formula, one from Alexandria in space group R-3, lies 65 meV per atom below the crystal.", "The magnetic order is undecided, since the lowest states are too close to rank with confidence."]}, "run_times": {"this_property": ["r²SCAN+U+rVV10 single point with electric field gradients (8 atoms, 8×8×8 k-mesh, spin-polarised): 16 s on 16 vCPUs (AMD EPYC).", "r²SCAN+U+rVV10 single point (8 atoms, 8×8×8 k-mesh, spin-polarised): 21 s on 16 vCPUs (AMD EPYC).", "Together these used 9.9 vCPU-minutes."]}}